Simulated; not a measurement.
{"subject": "A step of wet etching: the Si–Si bond of Si(SiH₃)(CH₃)(OH)–SiH₃, attacked in water by F⁻, with 3 further water molecules", "context": "The cluster is a free molecule that stands for one site of silicon with carbon, with no lattice to hold it. The etchant is met in ammonium fluoride and buffered HF. Clusters and etchants are crossed systematically, so this needn't be a workable etch, and one step's rate isn't a film's etch rate.", "cluster_smiles": "C[Si:1](O)([SiH3])[SiH3:2]", "etchant_smiles": "[F-:3]", "numbered_atoms": "1 is the centre, 2 leaves it, and 3 or an atom like it attacks. Protons on N, O, S and halogens are free to move, so the names are of the starting forms.", "total_charge": -1, "method": {"search": "A learned potential (OrbMol-v2), with a correction for the solvent that we fitted to DFT, searched at random for the complexes, intermediates and saddles, with protons passing directly or by way of the other molecules. It kept only paths on which the named etchant breaks the named bond, though a water may bind the centre too, and which leave the cluster's other bonds whole. So an attack by another of the molecules, on another bond or on a capping group may be faster. Most of that search ran on a quicker network that we taught to copy the potential, which then refined the lowest. All structures are closed shells, so no path by way of radicals, or of the solid's own electrons and holes, was searched.", "structures_and_vibrations": "B3LYP-D4 in PySCF, in a C-PCM continuum of water with SMD's radii (but at least 2 Å for metals), then converged the lowest candidates, followed each saddle downhill to both its ends by relaxations in short steps, and gave the vibrations, by differences of its forces. Its basis is def2-SVP on H to F, and def2-TZVP on heavier atoms without the main groups' f functions, with diffuse functions on N, chalcogens and halogens. Every structure, vibration and energy here is from DFT or beyond. ", "energies": "Final energies are single points by PySCF, in the def2-TZVPD basis with density fitting, in SMD's continuum of water at 25 °C, with SMD18's radii for Br and I and at least 2 Å for each metal. Elements past Kr have def2's scalar-relativistic core potentials, and there is no other relativity, no spin–orbit coupling and no counterpoise correction. The second continuum is C-PCM, with 1.2 times the van der Waals radii (1.32 Å for H, and at least 2.4 Å for metals) and no surface tensions. The values in a vacuum are on the same structures. There most ions with two or more negative charges don't bind their last electrons, which only the basis holds in. CCSD(T) is a composite estimate of its basis limit in a vacuum, with ωB97M-V's solvation energy added: Hartree–Fock in quadruple zeta, MP2's correlation extrapolated from triple and quadruple zeta (both by PySCF), and Psi4's DLPNO-CCSD(T) less its local MP2 in triple zeta, with its normal cut-offs, but for a tight one on pairs and looser ones on triples. The bases are jun-cc-pV(n+d)Z for H, B to F and Al to Cl, cc-pwCVnZ for the d block, and aug-cc-pwCVnZ less its highest diffuse shell for the heavier p block, with core potentials from Cu on. The d block's outer cores and the heavier p block's d shells are correlated, and other cores are frozen. On 14 small reactions of ours, the local approximation was 0.014 eV (0.6% of their mean size) from canonical CCSD(T) on average, and at most 0.04 eV (3%), and bound every complex a little too weakly.", "charges_and_bond_orders": "Charges, Wiberg's bond orders (both in intrinsic atomic orbitals) and frontier levels are ωB97M-V's in SMD. Atoms are numbered by their lines in that point's own structure, and angles are in degrees.", "free_energies": "A free energy adds to each method's energy the zero-point and thermal terms of a rigid rotor and harmonic oscillator, with Grimme's free-rotor entropy for soft modes, at 1 mol/L. Each state is the lowest arrangement that was found for it, with no symmetry number or entropy of conformers, so values are for one bond. Changes of conformer and of hydrogen bonds, the moves of protons away from an intermediate's centre or within the reactants' and products' complexes, and a metal's uptake of water are all taken to be fast.", "barriers_and_rates": "The barrier is the largest rise in free energy along the path, from the separate reactants, their complex, or any intermediate that is reached before that rise's top. B3LYP-D4, with estimated thermal terms, judges which minima off the path are so reached. But where such a minimum seemed deep enough to raise the barrier, and its way in lay within about 30 kJ/mol of that top, ωB97M-V at 25 °C settles it for all methods. Every method's barrier is along the path that is lowest by ωB97M-V, which needn't be its own lowest. Rates are Eyring's, with no tunnelling or recrossing. The continuum is that of pure water at 25 °C at every temperature, which is a rough stand-in for a hot or concentrated bath, and its own entropy is counted in the energy. Bringing molecules together costs a gas's entropy here, so a barrier from the separate reactants probably grows too fast with temperature, by roughly 15 kJ/mol in 100 K, and these rates give no reliable activation energy."}, "known_errors": "These calculations missed their check against measurements, in every method. On 31 measured rates of molecules in water, ωB97M-V's barriers are 13 kJ/mol (17%) off on average, which is over a hundredfold in rate. It orders 49 of 53 clearly different pairs of molecules' rates rightly, but its differences are about as far off as the measured ones are large. Against 19 etch rates of Si, Ge and their compounds, each taken as one site's barrier, it's 27 kJ/mol (30%) off, and orders only 16 of 21 clear pairs rightly, so it doesn't predict selectivities. Its 22 activation energies are 30 kJ/mol (51%) too low on average. No molecule tested an oxidation, fluoride's attack on Si, or any bond of Si or Ge but Si–O, and nothing tested HfO₂, ZrO₂, a low-k film or any III–V compound but AlN. For Si–Si and Si–H bonds, ωB97M-V's barriers are 4 kJ/mol (5%) off on average against five etch rates of silicon, in baths with no oxidant. In our own tests, three new searches in place of the one, with an earlier and less thorough way of following them up, moved 102 barriers by 4 kJ/mol (6%) on average, 13 of them by over 10, and by at most 26. Converging and vibrating the structures again in a triple-zeta basis on every atom moved 21 smaller cases' barriers by 1.2 kJ/mol (1.4%) on average, and by at most 4. The forces leave out the grid's response. Adding it, on a finer grid, moved 34 structures' free energies by 0.3 kJ/mol on average (0.4% of a typical barrier), and by at most 3.", "separate_reactants": {"about": "The zero of every level is the cluster alone at 1 mol/L, and the etchant together with its waters at 1 mol/L, each in the continuum.", "cluster": {"centre": "Si2", "centre's_charge": 0.92, "centre's_neighbours": [{"atoms": "Si2–Si5", "group": "SiH₃, which leaves", "length_ang": 2.357, "bond_order": 0.94, "charge": 0.33}, {"atoms": "Si2–C1", "group": "CH₃", "length_ang": 1.865, "bond_order": 0.89, "charge": -0.88, "angle_from_the_leaving_atom": 111}, {"atoms": "Si2–O3", "group": "OH", "length_ang": 1.68, "bond_order": 0.73, "charge": -0.91, "hydrogen_bonds_accepted": 0, "angle_from_the_leaving_atom": 110}, {"atoms": "Si2–Si4", "group": "SiH₃", "length_ang": 2.357, "bond_order": 0.94, "charge": 0.33, "angle_from_the_leaving_atom": 109}], "highest_filled_eV": -9.05, "lowest_empty_eV": 0.894}, "etchant_with_its_waters": {"molecules": "F⁻ + 3 H₂O", "highest_filled_eV": -11.043, "imaginary_modes_counted_as_real_per_cm": ["44i"]}}, "mechanism": "associative: the centre takes a new group, and the bond breaks afterwards", "lowest_path_found": [{"point": "the reactants' complex", "molecules": "Si₃CH₁₀O + F⁻ + 3 H₂O", "free_energy_at_25_C_kJ_per_mol": {"ωB97M-V": 22.5, "PBE0-D3(BJ)": 19.9, "r²SCAN-D4": 17.2, "LC-ωPBE-D3(BJ)": 25.4, "CCSD(T)": 23.8, "ωB97M-V in C-PCM": 21.7}, "energy_without_thermal_terms_by_ωB97M-V_kJ_per_mol": -43.7, "centre": "Si2", "centre's_charge": 0.91, "centre's_neighbours": [{"atoms": "Si2–Si5", "group": "SiH₃, which leaves", "length_ang": 2.359, "bond_order": 0.94, "charge": 0.31}, {"atoms": "Si2–C1", "group": "CH₃", "length_ang": 1.868, "bond_order": 0.89, "charge": -0.88, "angle_from_the_leaving_atom": 110}, {"atoms": "Si2–O3", "group": "OH", "length_ang": 1.665, "bond_order": 0.76, "charge": -0.92, "hydrogen_bonds_accepted": 1, "angle_from_the_leaving_atom": 110}, {"atoms": "Si2–Si4", "group": "SiH₃", "length_ang": 2.358, "bond_order": 0.94, "charge": 0.33, "angle_from_the_leaving_atom": 108}]}, {"point": "saddle 1", "what": "Between the two ends of its descents, Si2–F6 forms.", "unstable_mode_per_cm": "123i", "that_mode_mostly_changes": ["Si2–F6"], "free_energy_at_25_C_kJ_per_mol": {"ωB97M-V": 54.0, "PBE0-D3(BJ)": 61.7, "r²SCAN-D4": 55.3, "LC-ωPBE-D3(BJ)": 65.9, "CCSD(T)": 61.9, "ωB97M-V in C-PCM": 48.2}, "energy_without_thermal_terms_by_ωB97M-V_kJ_per_mol": -16.3, "centre": "Si2", "centre's_charge": 1.0, "centre's_neighbours": [{"atoms": "Si2–Si5", "group": "SiH₃, which leaves", "length_ang": 2.348, "bond_order": 0.92, "charge": 0.34}, {"atoms": "Si2–C1", "group": "CH₃", "length_ang": 1.88, "bond_order": 0.84, "charge": -0.88, "angle_from_the_leaving_atom": 117}, {"atoms": "Si2–O3", "group": "OH", "length_ang": 1.703, "bond_order": 0.7, "charge": -0.87, "hydrogen_bonds_accepted": 1, "angle_from_the_leaving_atom": 119}, {"atoms": "Si2–Si4", "group": "SiH₃", "length_ang": 2.407, "bond_order": 0.85, "charge": 0.22, "angle_from_the_leaving_atom": 100}, {"atoms": "Si2–F6", "group": "F", "length_ang": 2.117, "bond_order": 0.22, "charge": -0.69, "hydrogen_bonds_accepted": 1, "angle_from_the_leaving_atom": 78}]}, {"point": "intermediate 1", "what": "an adduct", "molecules": "Si₃CH₁₀OF⁻ + 3 H₂O", "free_energy_at_25_C_kJ_per_mol": {"ωB97M-V": 48.1, "PBE0-D3(BJ)": 57.1, "r²SCAN-D4": 50.6, "LC-ωPBE-D3(BJ)": 58.9, "CCSD(T)": 56.5, "ωB97M-V in C-PCM": 40.8}, "energy_without_thermal_terms_by_ωB97M-V_kJ_per_mol": -23.1, "centre": "Si2", "centre's_charge": 0.97, "centre's_neighbours": [{"atoms": "Si2–Si5", "group": "SiH₃, which leaves", "length_ang": 2.358, "bond_order": 0.93, "charge": 0.32}, {"atoms": "Si2–C1", "group": "CH₃", "length_ang": 1.89, "bond_order": 0.85, "charge": -0.86, "angle_from_the_leaving_atom": 120}, {"atoms": "Si2–O3", "group": "OH", "length_ang": 1.861, "bond_order": 0.46, "charge": -0.86, "hydrogen_bonds_accepted": 2, "angle_from_the_leaving_atom": 94}, {"atoms": "Si2–Si4", "group": "SiH₃", "length_ang": 2.357, "bond_order": 0.93, "charge": 0.32, "angle_from_the_leaving_atom": 120}, {"atoms": "Si2–F6", "group": "F", "length_ang": 1.847, "bond_order": 0.37, "charge": -0.69, "hydrogen_bonds_accepted": 0, "angle_from_the_leaving_atom": 85}]}, {"point": "saddle 2", "what": "Between the two ends of its descents, Si2–Si5 breaks.", "unstable_mode_per_cm": "87i", "that_mode_mostly_changes": ["Si2–Si5"], "free_energy_at_25_C_kJ_per_mol": {"ωB97M-V": 58.1, "PBE0-D3(BJ)": 68.1, "r²SCAN-D4": 64.9, "LC-ωPBE-D3(BJ)": 83.8, "CCSD(T)": 65.6, "ωB97M-V in C-PCM": 49.1}, "energy_without_thermal_terms_by_ωB97M-V_kJ_per_mol": -4.2, "centre": "Si2", "centre's_charge": 1.38, "centre's_neighbours": [{"atoms": "Si2–Si5", "group": "SiH₃, which leaves", "length_ang": 3.269, "bond_order": 0.21, "charge": -0.25}, {"atoms": "Si2–C1", "group": "CH₃", "length_ang": 1.859, "bond_order": 0.84, "charge": -0.91, "angle_from_the_leaving_atom": 85}, {"atoms": "Si2–O3", "group": "OH", "length_ang": 1.686, "bond_order": 0.69, "charge": -0.85, "hydrogen_bonds_accepted": 2, "angle_from_the_leaving_atom": 79}, {"atoms": "Si2–Si4", "group": "SiH₃", "length_ang": 2.334, "bond_order": 0.94, "charge": 0.31, "angle_from_the_leaving_atom": 74}, {"atoms": "Si2–F6", "group": "F", "length_ang": 1.664, "bond_order": 0.56, "charge": -0.62, "hydrogen_bonds_accepted": 0, "angle_from_the_leaving_atom": 172}]}, {"point": "intermediate 2", "what": "an intermediate with the bond broken and a new group on the centre", "molecules": "Si₂CH₇OF + SiH₃⁻ + 3 H₂O", "free_energy_at_25_C_kJ_per_mol": {"ωB97M-V": 39.0, "PBE0-D3(BJ)": 47.4, "r²SCAN-D4": 39.7, "LC-ωPBE-D3(BJ)": 64.7, "CCSD(T)": 45.7, "ωB97M-V in C-PCM": 32.5}, "energy_without_thermal_terms_by_ωB97M-V_kJ_per_mol": -20.4, "centre": "Si2", "centre's_charge": 1.44, "centre's_neighbours": [{"atoms": "Si2–Si5", "group": "SiH₃, which leaves", "length_ang": 4.174, "bond_order": 0, "charge": -0.23}, {"atoms": "Si2–C1", "group": "CH₃", "length_ang": 1.848, "bond_order": 0.85, "charge": -0.92, "angle_from_the_leaving_atom": 143}, {"atoms": "Si2–O3", "group": "OH", "length_ang": 1.641, "bond_order": 0.8, "charge": -0.9, "hydrogen_bonds_accepted": 1, "angle_from_the_leaving_atom": 44}, {"atoms": "Si2–Si4", "group": "SiH₃", "length_ang": 2.352, "bond_order": 0.92, "charge": 0.3, "angle_from_the_leaving_atom": 69}, {"atoms": "Si2–F6", "group": "F", "length_ang": 1.654, "bond_order": 0.58, "charge": -0.58, "hydrogen_bonds_accepted": 1, "angle_from_the_leaving_atom": 107}]}, {"point": "saddle 3", "what": "Between the two ends of its descents, H13 moves from O3 to Si5.", "unstable_mode_per_cm": "982i", "that_mode_mostly_changes": ["O3–H13", "Si5–H13"], "free_energy_at_25_C_kJ_per_mol": {"ωB97M-V": 42.4, "PBE0-D3(BJ)": 47.3, "r²SCAN-D4": 34.7, "LC-ωPBE-D3(BJ)": 64.5, "CCSD(T)": 49.1, "ωB97M-V in C-PCM": 36.4}, "energy_without_thermal_terms_by_ωB97M-V_kJ_per_mol": -10.0, "centre": "Si2", "centre's_charge": 1.44, "centre's_neighbours": [{"atoms": "Si2–Si5", "group": "SiH₃, which leaves", "length_ang": 4.089, "bond_order": 0, "charge": -0.05}, {"atoms": "Si2–C1", "group": "CH₃", "length_ang": 1.853, "bond_order": 0.84, "charge": -0.92, "angle_from_the_leaving_atom": 143}, {"atoms": "Si2–O3", "group": "OH", "length_ang": 1.622, "bond_order": 0.87, "charge": -0.95, "hydrogen_bonds_accepted": 1, "angle_from_the_leaving_atom": 42}, {"atoms": "Si2–Si4", "group": "SiH₃", "length_ang": 2.357, "bond_order": 0.91, "charge": 0.28, "angle_from_the_leaving_atom": 71}, {"atoms": "Si2–F6", "group": "F", "length_ang": 1.661, "bond_order": 0.56, "charge": -0.59, "hydrogen_bonds_accepted": 1, "angle_from_the_leaving_atom": 109}], "other_changing_bonds": [{"atoms": "O3–H13", "length_ang": 1.185, "bond_order": 0.44}, {"atoms": "Si5–H13", "length_ang": 1.896, "bond_order": 0.48}], "other_imaginary_modes_counted_as_real_per_cm": ["29i"]}, {"point": "the products' complex", "molecules": "Si₂CH₆OF⁻ + SiH₄ + 3 H₂O", "free_energy_at_25_C_kJ_per_mol": {"ωB97M-V": -66.7, "PBE0-D3(BJ)": -45.2, "r²SCAN-D4": -62.9, "LC-ωPBE-D3(BJ)": -47.1, "CCSD(T)": -62.2, "ωB97M-V in C-PCM": -68.8}, "energy_without_thermal_terms_by_ωB97M-V_kJ_per_mol": -124.9, "centre": "Si2", "centre's_charge": 1.46, "centre's_neighbours": [{"atoms": "Si2–Si5", "group": "SiH₄, which leaves", "length_ang": 4.388, "bond_order": 0, "charge": 0.56}, {"atoms": "Si2–C1", "group": "CH₃", "length_ang": 1.864, "bond_order": 0.8, "charge": -0.93}, {"atoms": "Si2–O3", "group": "O", "length_ang": 1.591, "bond_order": 0.99, "charge": -1.06, "hydrogen_bonds_accepted": 2}, {"atoms": "Si2–Si4", "group": "SiH₃", "length_ang": 2.366, "bond_order": 0.88, "charge": 0.24}, {"atoms": "Si2–F6", "group": "F", "length_ang": 1.663, "bond_order": 0.56, "charge": -0.62, "hydrogen_bonds_accepted": 0}]}], "barrier": {"at_25_C_kJ_per_mol": {"ωB97M-V": 58.1, "PBE0-D3(BJ)": 68.1, "r²SCAN-D4": 64.9, "LC-ωPBE-D3(BJ)": 83.8, "CCSD(T)": 65.6, "ωB97M-V in C-PCM": 49.1}, "range_over_the_methods_kJ_per_mol": 34.7, "that_range_as_percent_of_ωB97M-V's_barrier": 60, "by_ωB97M-V_it_runs": "from the separate reactants to saddle 2", "its_parts_by_ωB97M-V_kJ_per_mol": {"energy_in_a_vacuum": -82.9, "the_continuum": 78.6, "zero_point_energy": 7.4, "thermal_enthalpy": -1.3, "minus_T_times_entropy": 56.3}, "the_same_rise_by_the_structures'_B3LYP-D4_kJ_per_mol": 82.3}, "rates": [{"celsius": 25, "barrier_by_ωB97M-V_kJ_per_mol": 58.1, "log10_of_the_rate_per_second_with_1_mol_per_L_of_etchant": {"ωB97M-V": 2.6, "PBE0-D3(BJ)": 0.9, "r²SCAN-D4": 1.4, "LC-ωPBE-D3(BJ)": -1.9, "CCSD(T)": 1.3, "ωB97M-V in C-PCM": 4.2}, "log10_of_the_dilute_rate_constant_from_the_separate_reactants_by_ωB97M-V_L_per_mol_s": 2.6}, {"celsius": 80, "barrier_by_ωB97M-V_kJ_per_mol": 68.4, "log10_of_the_rate_per_second_with_1_mol_per_L_of_etchant": {"ωB97M-V": 2.8, "PBE0-D3(BJ)": 1.3, "r²SCAN-D4": 1.7, "LC-ωPBE-D3(BJ)": -1.0, "CCSD(T)": 1.6, "ωB97M-V in C-PCM": 4.1}}], "net_reaction": {"about": "That bond's reaction with the neutral reagent, between separate molecules in the continuum with no explicit water, each at 1 mol/L but for water, which is pure. Against eight measured equilibria, ωB97M-V's net reactions are 28 kJ/mol (109%) too favourable for the four in which HF replaces a borate's OH, and 6 (47%) off on average for the rest. Against the NBS tables (Wagman et al., J. Phys. Chem. Ref. Data 11, Suppl. 2, 1982), ωB97M-V in SMD hydrates a lone HF 14 kJ/mol (43%) too weakly, and a water 4 kJ/mol (16%) too strongly, which by itself makes the side with HF too high.", "smiles": "C[Si](O)([SiH3])[SiH3] + F >> C[Si](O)(F)[SiH3] + [SiH4]", "free_energy_at_25_C_kJ_per_mol": {"ωB97M-V": -154.8, "PBE0-D3(BJ)": -130.3, "r²SCAN-D4": -148.6, "LC-ωPBE-D3(BJ)": -139.0, "CCSD(T)": -148.1, "ωB97M-V in C-PCM": -156.3}, "energy_without_thermal_terms_by_ωB97M-V_kJ_per_mol": -148.1}, "starts_in_the_search": 8994, "series": ["Si(SiH₃)(OH)R–SiH₃, in which what changes is the group R on the centre", "Si(SiH₃)(CH₃)(OH)–SiH₃ with each etchant"], "structures_ang": {"the separate cluster": ["C -0.356 -0.721 1.821", "Si 0.372 -0.160 0.198", "O 2.010 -0.525 0.285", "Si 0.073 2.158 -0.106", "Si -0.616 -1.307 -1.609", "H -0.205 -1.803 1.962", "H -1.439 -0.517 1.843", "H 0.114 -0.187 2.663", "H 2.569 -0.293 -0.472", "H -1.375 2.488 -0.214", "H 0.743 2.626 -1.351", "H 0.638 2.932 1.035", "H -0.496 -2.783 -1.445", "H 0.031 -0.937 -2.898", "H -2.063 -0.971 -1.712"], "the reactants' complex": ["C 0.040 2.697 -1.267", "Si -0.285 1.217 -0.174", "O -0.802 -0.022 -1.160", "Si -1.935 1.752 1.423", "Si 1.684 0.595 0.965", "F -0.868 -2.324 -0.141", "O 1.306 -0.958 -2.828", "O 1.534 -2.972 -0.871", "O -1.210 -2.369 2.441", "H 0.380 3.553 -0.662", "H -0.876 2.994 -1.803", "H 0.821 2.467 -2.010", "H -0.873 -0.946 -0.746", "H -3.225 2.125 0.776", "H -1.500 2.901 2.266", "H -2.209 0.607 2.337", "H 2.114 1.689 1.881", "H 2.806 0.329 0.022", "H 1.483 -0.627 1.789", "H 1.500 -1.708 -2.223", "H 0.541 -0.530 -2.390", "H 0.601 -2.789 -0.565", "H 1.519 -3.881 -1.206", "H -1.463 -1.469 2.691", "H -1.083 -2.330 1.454"], "saddle 1": ["C -0.298 0.986 -1.115", "Si 0.772 -0.413 -0.457", "O 0.214 -1.303 0.884", "Si 0.184 -2.142 -2.024", "Si 3.081 -0.278 -0.862", "F 1.420 0.870 1.099", "O -2.586 -1.347 1.126", "O -2.909 1.409 1.517", "O -0.423 2.230 2.285", "H -0.118 1.093 -2.199", "H -0.104 1.953 -0.630", "H -1.364 0.734 -0.987", "H -0.296 2.095 3.236", "H 0.510 -1.765 -3.438", "H 0.917 -3.430 -1.798", "H -1.264 -2.529 -2.056", "H 3.565 1.123 -1.033", "H 3.515 -1.016 -2.088", "H 3.851 -0.875 0.267", "H -2.742 -0.384 1.253", "H -1.611 -1.409 1.024", "H -2.002 1.715 1.780", "H -3.076 1.836 0.663", "H 0.460 -0.855 1.709", "H 0.305 1.703 1.844"], "intermediate 1": ["C -0.068 0.049 -1.824", "Si -0.139 -1.171 -0.382", "O 0.086 0.197 0.859", "Si -2.237 -1.835 0.461", "Si 1.810 -2.316 0.288", "F -0.341 -2.572 -1.568", "O 2.201 1.790 0.393", "O 0.365 3.888 -0.073", "O -1.742 2.150 0.637", "H -0.907 -0.131 -2.514", "H 0.860 -0.109 -2.400", "H -0.096 1.099 -1.500", "H 0.134 -0.113 1.776", "H -2.266 -3.285 0.817", "H -2.703 -1.103 1.678", "H -3.310 -1.652 -0.565", "H 2.540 -1.726 1.451", "H 2.800 -2.377 -0.832", "H 1.532 -3.737 0.656", "H 1.448 1.159 0.566", "H 2.606 1.472 -0.427", "H 1.086 3.231 0.047", "H -0.439 3.379 0.173", "H -1.096 1.401 0.769", "H -2.123 2.312 1.513"], "saddle 2": ["C 1.781 -1.723 0.649", "Si 0.627 -0.727 -0.415", "O -0.299 0.428 0.392", "Si -0.426 -1.755 -2.228", "Si -1.740 -2.582 0.868", "F 1.664 0.368 -1.118", "O 1.035 2.442 1.751", "O -1.260 2.562 -1.253", "O 0.447 4.452 -0.034", "H 2.707 -1.929 0.086", "H 2.049 -1.141 1.546", "H 1.344 -2.678 0.971", "H -1.046 -0.024 0.830", "H 0.316 -1.539 -3.512", "H -1.788 -1.193 -2.424", "H -0.529 -3.224 -2.035", "H -2.238 -2.524 2.311", "H -1.053 -3.938 0.944", "H -3.044 -3.038 0.225", "H 0.530 1.699 1.348", "H 0.639 2.572 2.626", "H -0.689 3.286 -0.914", "H -0.995 1.793 -0.709", "H 0.719 3.784 0.643", "H 1.250 4.630 -0.547"], "intermediate 2": ["C -3.329 0.503 -0.673", "Si -1.518 0.601 -0.316", "O -0.961 -0.845 0.222", "Si -0.836 2.381 1.061", "Si 1.448 -0.655 2.338", "F -0.788 0.883 -1.773", "O 2.732 -1.363 -1.042", "O 0.293 -2.574 -1.540", "O 2.094 1.119 -2.125", "H -3.889 0.349 0.264", "H -3.543 -0.342 -1.349", "H -3.687 1.432 -1.144", "H -0.193 -0.809 0.926", "H -1.513 3.630 0.611", "H -1.215 2.135 2.476", "H 0.631 2.596 0.978", "H 1.656 -1.673 3.453", "H 1.714 0.605 3.148", "H 2.843 -0.776 1.719", "H 2.720 -1.201 -0.080", "H 1.896 -1.860 -1.217", "H -0.239 -2.026 -0.917", "H 0.211 -3.482 -1.209", "H 1.124 1.126 -2.066", "H 2.349 0.246 -1.745"], "saddle 3": ["C -3.316 0.486 -0.653", "Si -1.497 0.576 -0.308", "O -0.891 -0.827 0.237", "Si -0.855 2.398 1.041", "Si 1.406 -0.676 2.285", "F -0.793 0.895 -1.779", "O 2.765 -1.389 -1.127", "O 0.296 -2.552 -1.483", "O 2.074 1.136 -2.087", "H -3.870 0.320 0.285", "H -3.539 -0.348 -1.339", "H -3.678 1.422 -1.107", "H -0.019 -0.763 1.037", "H -1.539 3.639 0.580", "H -1.231 2.174 2.462", "H 0.611 2.637 0.974", "H 1.488 -1.723 3.376", "H 1.608 0.584 3.097", "H 2.800 -0.823 1.693", "H 2.818 -1.250 -0.165", "H 1.910 -1.871 -1.256", "H -0.206 -1.970 -0.854", "H 0.212 -3.447 -1.122", "H 1.104 1.122 -2.032", "H 2.344 0.248 -1.755"], "the products' complex": ["C 2.398 -1.595 0.138", "Si 1.462 -0.578 -1.112", "O 0.998 0.854 -0.596", "Si -0.302 -1.815 -2.091", "Si -2.051 -0.749 1.513", "F 2.526 -0.398 -2.377", "O 0.999 1.594 1.911", "O -1.119 2.172 -1.360", "O -1.250 3.160 1.279", "H 2.749 -2.544 -0.299", "H 3.274 -1.038 0.511", "H 1.750 -1.830 0.998", "H -0.628 -1.149 1.599", "H 0.195 -2.967 -2.900", "H -1.137 -0.975 -2.996", "H -1.217 -2.384 -1.061", "H -2.396 0.111 2.672", "H -2.904 -1.964 1.538", "H -2.294 -0.007 0.255", "H 1.795 2.126 2.054", "H 1.056 1.285 0.950", "H -1.829 1.522 -1.461", "H -0.304 1.627 -1.109", "H -0.467 2.665 1.609", "H -1.302 2.880 0.337"]}, "run_times": ["search by a learned potential (OrbMol-v2) plus a model of solvation (25 atoms): 885 s on 32 vCPUs (AMD EPYC).", "convergence of saddles, with the descents to their ends, by B3LYP-D4 in C-PCM water, in PySCF, 5 runs (25 atoms): 397 to 836 s each on 8 vCPUs (AMD EPYC).", "relaxation of the lowest candidates by B3LYP-D4 in C-PCM water, in PySCF, 4 runs (25 atoms): 306 to 582 s each on 8 vCPUs (AMD EPYC, Intel Xeon).", "vibrations by B3LYP-D4 in C-PCM water, in PySCF, 8 runs (15 to 25 atoms): 103 to 793 s each on 16 vCPUs (AMD EPYC, Intel Xeon).", "def2-TZVPD single points in PySCF, in four functionals in SMD water, and in ωB97M-V also in C-PCM and a vacuum, 14 runs (2 to 25 atoms): 11 to 855 s each on 4 vCPUs (AMD EPYC, Intel Xeon).", "search by a learned potential (OrbMol-v2) plus a model of solvation, 3 runs (10 to 15 atoms): 21 to 170 s each on 16 vCPUs (AMD EPYC, Intel Xeon).", "relaxation of the lowest candidates by B3LYP-D4 in C-PCM water, in PySCF, 5 runs (2 to 15 atoms): 12 to 203 s each on 4 vCPUs (AMD EPYC, Intel Xeon).", "vibrations by B3LYP-D4 in C-PCM water, in PySCF, 4 runs (2 to 12 atoms): 7 to 194 s each on 4 vCPUs (AMD EPYC, Intel Xeon).", "search by a learned potential (OrbMol-v2) plus a model of solvation, 2 runs (2 to 5 atoms): 11 to 16 s each on 4 vCPUs (AMD EPYC)."]}